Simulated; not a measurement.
{"formula": "K2LaPuSe4", "space_group": "P2/m", "property": "magnetic ordering temperature, exchange couplings and magnons", "method": {"name": "r²SCAN+rVV10 fit to collinear orders' energies, with a classical Monte Carlo", "program": "The DFT code and UppASD 6.0.2", "known_error": "Our tests had too few crystals with such spins to give its error."}, "notes": ["These values belong to the calculated collinear order, which may well not be the real one, and another order would have others.", "The couplings are from the energies of collinear orders, with the relaxed crystal held. 16 runs were made, in cells of up to 32 atoms. The k-meshes have 20 to 48 points.", "The Curie–Weiss temperature is much rougher than an ordering temperature, and can have the wrong sign where couplings compete.", "With the same couplings, quantum spins S would have mean-field and Curie–Weiss temperatures (S + 1)/S times as large as these classical ones.", "The remaining notes are on the crystal's structure and ground state.", "A partly filled 5f shell has several states in r²SCAN, and a calculation can end in one that is up to 0.1 eV per atom above the lowest, with another gap and another ranking of the magnetic orders.", "r²SCAN puts the filled 5f levels of plutonium too high and the empty ones too low, so the real gap may be much wider than r²SCAN's.", "With spin–orbit coupling a gap in r²SCAN+rVV10 is usually too narrow, so it needn't be nearer the real one than the gap without.", "r²SCAN+rVV10 can choose the wrong magnetic order, or give one to a crystal that really has none."], "caution": "Some of these results are doubtful; see the notes after them.", "values": {"curie_temperature_K": null}, "structure": {"cell": {"a": 7.566, "b": 4.349, "c": 7.932, "beta": 108.52}, "sites": [["K", "1a", 0, 0, 0], ["K", "1e", 0.5, 0.5, 0], ["La", "1f", 0, 0.5, 0.5], ["Pu", "1g", 0.5, 0, 0.5], ["Se", "2m", 0.2438, 0, 0.715], ["Se", "2n", 0.2689, 0.5, 0.289]], "relaxed_in": "r²SCAN+rVV10", "starting_structure": "a calculated one from the Alexandria database"}, "ground_state": {"method": "r²SCAN+rVV10", "program": "dft", "energy_above_hull_meV_per_atom": 2, "magnetic_order": "ferromagnetic", "kind_of_order_is_decided_in_this_method": false}, "notes_on_the_results": {"notes": ["The fit is too poor for any of the figures below to be given as a value. Such a misfit comes from couplings of more than two spins, from orbitals that are filled differently in different orders, or from longer couplings than could be fitted.", "They are fitted to E = −Σ J e·e over pairs of unit vectors, so a positive J favours parallel spins. There are 5 couplings, out to 8.7 Å, which take in those of longer bonds. Of the couplings, 4 are too small to tell from none, and taken as none. The fit misses the energies by 2.8 meV per spin, where those energies span 15 meV per spin. The spins are Pu 5.0 μB, by the orders' net moments. Spin–orbit coupling is left out, and the functional describes the f moments of Pu badly, so what follows may be far from the truth.", "The chief couplings in meV, each with the first atom's number of such neighbours: Pu–Pu +4.76 (2 at 4.35 Å).", "All of one atom's couplings add up to: Pu +9.51 meV.", "In the model this order is stable against every small turn, so no spiral, canting or other order lies lower.", "In a classical Monte Carlo (UppASD) it orders at 1.1 K, against 37 K in mean field. Its couplings of over a twentieth of the strongest join the spins only into chains. The Monte Carlo's figure then rests on what little holds the order together, and on the shape of the sample that was simulated, so it isn't given as a value. Whether and where the real crystal orders would also depend on quantum fluctuations and on the anisotropy, which is left out. The Curie–Weiss temperature is +37 K for these classical spins.", "Magnons, by UppASD's linear spin-wave theory without anisotropy: their band is 7.6 meV wide, and some spins twist almost freely, at least in one direction, so no stiffness is given for the long waves.", "The remaining notes are on the crystal's structure and ground state.", "The ground state's moments on plutonium are the spins alone, without the orbital moments that spin–orbit coupling brings. The real moments on plutonium, and their order, may be quite different, or they may vanish.", "The magnetic order is undecided, since the lowest states are too close to rank with confidence."]}, "run_times": {"this_property": ["r²SCAN+rVV10 single point, 16 runs (spin-polarised): from 49 s (16 atoms, 40 k-points) to 4.8 min (32 atoms, 20 k-points) on 16 vCPUs (Intel Xeon), summing to 30 min.", "UppASD, classical Heisenberg Monte Carlo temperature scan with the model's ground state and spin waves (1 spin and 1 coupling per cell, supercells of some thousands of spins): 19 s on 16 vCPUs (AMD EPYC).", "Together these used 8.0 vCPU-hours."]}}